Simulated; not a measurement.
{"fragment": "HCl", "formula": "HCl", "face": "Al₃Ta(110)", "about": "Part of a network of reactions for the thermal atomic layer deposition of Al3Ta on itself. The slab was cut from the crystal at rev-vdW-DF2's lattice (a = 3.846, c = 8.550 Å), and is 8.1 Å thick, with its lowest 57% of atoms held and Al outermost. In rev-vdW-DF2 it had the lowest surface energy of 23 endings of 9 low-index faces that aren't polar, each in its smallest cell, at chemical potentials midway between those of the film's equilibria with its two neighbouring solids. In rev-vdW-DF2's tests of this slab with Cl, CO and an adatom, a finer k-mesh than the energies' moved an energy of adsorption by up to 0.01 eV (0.7%), a wider cell (where the site was the same) by 0.01 eV (0.6%), and more held layers by 0.04 eV (2.3%), where the percentages are of those energies' mean size.", "method": "Plane-wave PAW DFT. rev-vdW-DF2 made the structures and vibrations, from starts that learned potentials proposed, and r²SCAN+rVV10, optB88-vdW and RPBE are single points on those structures. optB88-vdW is close kin to rev-vdW-DF2, so their agreement shows little, and RPBE has no dispersion, so it binds large fragments too weakly. A star marks what is adsorbed. Each fragment is alone in its cell on a clean face, where a film that grows is crowded and rough. Energies are electronic, with no zero-point energy unless they say so. The slab is Al66Ta18, with its lowest 48 atoms held, in a cell of 1.40 nm² by 25 Å, with a dipole correction. Its k-mesh is 2×2 shifted for structures and 3×3 for energies, which are extrapolated from a Gaussian smearing of 0.2 eV. Each energy had a search for lower electronic states. rev-vdW-DF2's also tested for a magnet, and the other methods have spin only where it found one. Free molecules and solids were relaxed in rev-vdW-DF2 too, in cells and meshes of their own, and each method has one cutoff for them and the slab. Atoms count as bonded within 1.22 times the sum of their covalent radii plus 0.1 Å, and hollows of different stacking aren't told apart. Wavenumbers are with the slab held still, so by the reduced mass the stretch of a bond to one of its atoms is too low, by up to about half where that atom is much the lighter.", "search": "The learned potential PET-MAD relaxed 32 starts, which were made by docking it at random sites. It then tried 16 changes to the lowest. Another learned potential relaxed 48 more starts. DFT relaxed 5 of the proposed structures.", "known_errors": ["Against 9 binding energies of H, O and small molecules on Ru, Rh and Ir, derived from measurements, the mean absolute error was 0.33 eV (29% of the mean size) in rev-vdW-DF2, 0.49 (43%) in r²SCAN+rVV10, 0.33 (29%) in optB88-vdW and 0.29 (25%) in RPBE. In rev-vdW-DF2, all of them were too strong. RPBE's error is mostly that of NH₃ and two alkanes, which it binds too weakly or not at all. In rev-vdW-DF2, 7 differences between them of over 0.2 eV (0.61 on average) were 25% off, and 100% had the right sign. So rev-vdW-DF2 missed our pass mark (0.2 eV and 25%, with differences under 50% off and 85% right in sign). Trends between faces are barely tested. No measured case had a halogen, a precursor or a large ligand, or was on Mo or a compound.", "A random 75 early fragments were searched again, about three times as hard and from another seed. In rev-vdW-DF2 that found a state over 0.1 eV lower (3% of a mean formation energy) in 6 of them, by at most 0.8 eV. The larger ones among them had had about 50 to 65 starts on PET-MAD, where later ones have 112."], "first_starts_that_became_something_else_on_PET-MAD": {"Cl* + H*": 4}, "adsorption_energy_eV": {"reaction": "HCl(g) → HCl*", "rev-vdW-DF2": -0.28, "r²SCAN+rVV10": -0.27, "optB88-vdW": -0.3, "RPBE": -0.05, "range": "0.25 eV, 111% of their mean size (0.03 eV without RPBE)", "signs": "agree"}, "desorption": {"about": "Whole, by detailed balance with an ideal gas, assuming that every collision sticks with no barrier, on 15 sites a nm². It may react sooner. The adsorbate's atoms vibrate harmonically on a rigid slab, with imaginary modes and those under 50 cm⁻¹ raised to that, which understates the entropy of what is loosely bound.", "°C": [200, 300, 400], "rev-vdW-DF2_zero_point_change_on_adsorbing_eV": 0.01, "free_energy_of_adsorption_at_10_Pa_eV": {"rev-vdW-DF2": [0.67, 0.86, 1.04], "r²SCAN+rVV10": [0.67, 0.86, 1.05], "optB88-vdW": [0.64, 0.83, 1.02]}, "log10_rate_constant_per_s": {"rev-vdW-DF2": [11.2, 11.6, 11.9], "r²SCAN+rVV10": [11.3, 11.7, 11.9], "optB88-vdW": [11.0, 11.4, 11.7], "range": [0.3, 0.3, 0.2]}, "unbound_at_this_structure_or_too_weakly_bound_for_a_rate_in": ["RPBE"]}, "in_rev-vdW-DF2": {"bonded": "no bond to the slab", "bonds_to_the_slab_Å": "none, and the nearest contact is 2.97 Å", "own_bonds_Å": {"Cl1–H2": 1.32}, "bader_charge_e": -0.11, "bader_charges_e": {"Cl1": -0.36, "H2": 0.25}, "work_function_eV": {"clean": 4.01, "with_it": 4.29}, "largest_move_of_a_slab_atom_Å": 0.01, "wavenumbers_cm-1": "11 24 64 205 283 2433", "structure_Å": "Cl1 0.00 0.00 3.12; H2 0.28 0.00 1.83"}, "run_times": ["a search for a fragment's poses with the learned potential PET-MAD (86 atoms): 95 s on 16 vCPUs (AMD EPYC).", "relaxations with a learned potential, and not DFT (86 atoms): 7 s on one shared H100.", "rev-vdW-DF2 relaxation of a slab, 6 runs (84 to 86 atoms): 35 to 114 s each on 16 vCPUs (AMD EPYC, Intel Xeon).", "rev-vdW-DF2 single point on a slab, with a search for lower electronic states, 3 runs (84 to 86 atoms): 18 to 330 s each on 16 vCPUs (AMD EPYC, Intel Xeon).", "r²SCAN+rVV10 single point on a slab, with a search for lower electronic states, 2 runs (84 to 86 atoms): 126 to 130 s each on 16 vCPUs (AMD EPYC).", "optB88-vdW single point on a slab, with a search for lower electronic states, 2 runs (84 to 86 atoms): 29 to 40 s each on 16 vCPUs (AMD EPYC).", "RPBE single point on a slab, with a search for lower electronic states, 2 runs (84 to 86 atoms): 28 to 38 s each on 16 vCPUs (AMD EPYC).", "rev-vdW-DF2 force constants of an adsorbate by finite differences in the DFT code (86 atoms): 286 s on 16 vCPUs (AMD EPYC)."]}